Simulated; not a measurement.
{"formula": "BaTiIrO6", "space_group": "P312", "property": "band gap", "method": {"name": "HSE06, without phonons or spin–orbit coupling", "program": "dft", "known_error": "In our one test on a magnet of a 4d or 5d metal HSE06's gap was about 2 eV wider than the measured one, and in 44 magnetic insulators of 3d metals it missed by 0.7 eV on average."}, "notes": ["Whether the gap is direct is judged in the zone of the magnetic cell, which is twice as large as the crystal's primitive cell and folds its bands.", "Spin–orbit coupling, which is left out, may change this gap.", "The remaining notes are on the crystal's structure and ground state.", "The magnetic orders were compared without spin–orbit coupling, which is strong on Ir, and can change which is lowest.", "r²SCAN can choose the wrong magnetic order, or give one to a crystal that really has none."], "caution": "The crystal's structure or ground state is in some doubt; see the notes after the results.", "values": {"band_gap_eV": 2.0, "gap_type": "indirect", "least_direct_gap_eV": 2.04, "band_gap_with_spin_orbit_eV": null}, "structure": {"cell": {"a": 5.192, "c": 5.76}, "sites": [["Ba", "1a", 0, 0, 0], ["Ti", "1d", "1/3", "2/3", 0.5], ["Ir", "1f", "2/3", "1/3", 0.5], ["O", "6l", 0.3868, 0.0052, 0.6881]], "relaxed_in": "r²SCAN", "starting_structure": "a calculated one from the Alexandria database"}, "ground_state": {"method": "r²SCAN", "program": "dft", "energy_above_hull_meV_per_atom": 35, "band_gap_eV": 0.83, "band_gap_with_spin_orbit_eV": 0.66, "magnetic_order": "antiferromagnetic", "kind_of_order_is_decided_in_this_method": false}, "notes_on_the_results": {"notes": ["HSE06 with spin–orbit coupling isn't set up here for magnets. The change that the coupling makes in r²SCAN would leave a gap of 1.84 eV, but what it does to this partly filled shell there needn't hold in HSE06.", "The remaining notes are on the crystal's structure and ground state.", "The magnetic order is undecided, since the states that were compared may fill their orbitals differently."]}, "run_times": {"this_property": ["HSE06 single point with band energies (18 atoms, 24 k-points, bands at 5 k-points, spin-polarised): 81 s on 16 vCPUs (AMD EPYC)."]}}